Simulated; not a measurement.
{"formula": "Bi2O3", "space_group": "P2_1/c", "property": "an insulator's optical gap, which is its quasiparticle gap less the exciton's binding", "method": {"name": "G₀W₀ with the Wannier–Mott model, starting from the crystal as relaxed in r²SCAN", "program": "dft", "as_run": ["Optical gap by G₀W₀, with the Wannier–Mott model in place of the Bethe–Salpeter equation, in the DFT code, from r²SCAN's states on its structure from r²SCAN. Spin–orbit coupling, phonons and the ions' screening are left out."], "by_quantity": ["optical gap: G₀W₀ and the Wannier–Mott model, for the lowest exciton, which may be dark or indirect; estimated for the indirect exciton, with the direct one at 3.58 eV, and with the binding by the Wannier–Mott model"], "in_general": "The lowest singlet exciton's binding energy is taken off G₀W₀'s gap from r²SCAN, which copper can make 1 eV too low. Spin–orbit coupling, phonons and the ions' screening are left out. The result missed 45 measured optical gaps above 3 eV by 0.4 eV on average, against HSE06's 0.8. It was 0.3 eV too high in d⁰ and f⁰ oxides under 5 eV, probably partly because our basis is incomplete, and averaged 0.3 too low above 5 eV. The DFT code calculates the quasiparticle levels and solves the equation. Our own scripts extrapolate both in k-points and basis, subtract the binding from the gap, and use the Wannier–Mott formula for an exciton that is too wide.", "caveats": ["No parameter was fitted to measurement, but r²SCAN is G₀W₀'s usual start here because it came nearest to measured gaps in tests, which may have included this crystal."]}, "notes": ["Optical gap by G₀W₀, with the Wannier–Mott model in place of the Bethe–Salpeter equation, in the DFT code, from r²SCAN's states on its structure from r²SCAN. Spin–orbit coupling, phonons and the ions' screening are left out."], "caution": "Some of these results are doubtful; see the notes after them.", "structure": {"cell": {"a": 5.87, "b": 8.222, "c": 7.514, "beta": 112.94}, "sites": [["Bi", "4e", 0.0239, 0.1821, 0.3623], ["Bi", "4e", 0.4589, 0.5419, 0.723], ["O", "4e", 0.232, 0.5288, 0.9911], ["O", "4e", 0.2652, 0.5478, 0.3731], ["O", "4e", 0.277, 0.1963, 0.2084]], "relaxed_in": "r²SCAN", "starting_structure": "a measured one from the Crystallography Open Database"}, "values": {"optical_gap_by_G₀W₀_and_the_Wannier–Mott_model_in_eV": "3.41 (estimated for the indirect exciton, with the direct one at 3.58 eV, and with the binding by the Wannier–Mott model)", "energy_of_the_lowest_direct_exciton_by_G₀W₀_and_the_Wannier–Mott_model_in_eV": 3.58, "excess_of_the_least_direct_gap_over_the_band_gap_by_G₀W₀_before_the_exciton_in_eV": 0.17, "binding_energy_of_the_exciton_that_the_optical_gap_counts_in_eV": "0.17 (by the Wannier–Mott model)", "band_gap_by_G₀W₀_before_the_exciton_in_eV": 3.58, "is_found_to_have_a_dark_or_weak_lowest_exciton_with_no_bright_line_within_0.4_eV_(counted_as_no_if_its_brightness_isn't_calculated)": false}, "notes_on_the_results": {"notes": ["Band gap by G₀W₀: 3.58 eV, indirect, from a point near k = (0.14, 0, −0.53) to Γ. The least direct gap is 3.75 eV, at a point near k = (0.26, 0, 0.28). Here k is in the reciprocal axes of the conventional cell.", "The exciton is too wide for the equation's k-meshes, so its binding there isn't settled. The Wannier–Mott model stands in, with r²SCAN's masses and an electronic permittivity of 5.92 by perturbation theory. It gives a binding energy of 0.17 eV. The exciton's brightness isn't calculated.", "Optical gap: 3.41 eV, with a numerical error of about 0.12 eV. That is an estimate of the indirect exciton's energy. Only the direct exciton is calculated, which lies at 3.58 eV, and the indirect one is taken to be bound as strongly. Light makes an indirect exciton only with a phonon, so absorption begins weakly.", "Spin–orbit coupling narrows r²SCAN's gap by 0.28 eV, which isn't included."], "on_the_method": {"caveats": ["The exciton is too wide for the equation's k-meshes, so its binding there isn't settled. The Wannier–Mott model stands in, with r²SCAN's masses and an electronic permittivity of 5.92 by perturbation theory. It gives a binding energy of 0.17 eV.", "Optical gap: 3.41 eV, with a numerical error of about 0.12 eV. That is an estimate of the indirect exciton's energy."], "uncertainty_of_the_calculation": {"optical gap": "0.12 eV"}}}, "run_times": {"this_calculation": ["G₀W₀@r²SCAN quasiparticle energies with their ground state, 3 runs (20 atoms): from 47 s (2 k-points, 854 bands, 100 eV screening cutoff) to 5.5 min (8 k-points, 854 bands, 100 eV screening cutoff) on 4 vCPUs (AMD EPYC), summing to 8.1 min.", "G₀W₀@r²SCAN quasiparticle energies with their ground state, 3 runs (20 atoms): from 1.9 min (2 k-points, 1,735 bands, 165 eV screening cutoff) to 8.0 min (20 k-points, 854 bands, 100 eV screening cutoff) on 16 vCPUs (AMD EPYC), summing to 17 min.", "r²SCAN single point with band energies, 2 runs (20 atoms, 36 k-points): 9 s (bands at 4 k-points) and 10 s (bands at 8 k-points) on 4 vCPUs (AMD EPYC).", "r²SCAN single point with band energies, 3 runs (20 atoms, 120 k-points): from 7 s (bands at 1 k-point) to 16 s (bands at 53 k-points) on 16 vCPUs (AMD EPYC), summing to 31 s.", "r²SCAN DFPT permittivity and Born charges with their ground state (20 atoms, 72 k-points, 360-point k-mesh for the field's response in a reduced basis): 6.6 min on 16 vCPUs (AMD EPYC).", "BSE@r²SCAN singlet and triplet excitons with their ground state and RPA screening, 4 runs (20 atoms, 11 valence and 6 conduction bands, 268 empty bands in the screening, 50 eV screening cutoff): from 59 s (20 k-points) to 8.0 min (72 k-points) on 16 vCPUs (Intel Xeon), summing to 14 min.", "r²SCAN+SOC single point with band energies (20 atoms, 36 k-points, with a search for the band edges over many further k-points): 11 min on 16 vCPUs (AMD EPYC).", "Together these used 14 vCPU-hours."]}}